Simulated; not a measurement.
{"series": "Ions by the loss of Me from MMe(OH)3, in the gas", "what_changes": "the central atom, M", "about": "These values are gathered from the members' own records, and the series may have further members that aren't given here. A pair of members is compared in the methods that have both. The methods disagree on it if two put it in opposite orders, each by more than any stated margin, and it's otherwise too close to tell if one is within that margin. Signs are counted likewise. A percentage is null where the mean size is within the margin. Agreement between methods doesn't show that they're right.", "quantities": [{"quantity": "the threshold at 0 K of dissociative attachment, with the electron on what is lost, in eV", "methods_and_checks": ["A threshold is the least energy that an electron has to bring for the parts at rest, with no barrier or resonance calculated, and a negative one means that the step gives out energy. Single points in PySCF, in a triple-zeta basis with diffuse functions (quadruple zeta for CCSD(T)), on ωB97X-D3(BJ) structures, with a shared spin–orbit shift and, unless the value is vertical, zero-point energy. A member may never have been made. Each ion has the lowest form that any start reached. Other isomers weren't searched for, and may lie lower. Thresholds of attachment aren't checked against measurements."], "members": [{"member": "e⁻ + SiMe(OH)3 → Si(OH)3 + CH3⁻", "ωB97M-V": 4.16, "PBE0-D3(BJ)": 4.06, "r²SCAN-D4": 3.93, "B2GP-PLYP-D3(BJ)": 4.1, "CCSD(T)": 4.1}, {"member": "e⁻ + GeMe(OH)3 → Ge(OH)3 + CH3⁻", "ωB97M-V": 3.42, "PBE0-D3(BJ)": 3.45, "r²SCAN-D4": 3.3, "B2GP-PLYP-D3(BJ)": 3.5, "CCSD(T)": 3.51}, {"member": "e⁻ + SnMe(OH)3 → Sn(OH)3 + CH3⁻", "ωB97M-V": 2.89, "PBE0-D3(BJ)": 2.9, "r²SCAN-D4": 2.73, "B2GP-PLYP-D3(BJ)": 2.93, "CCSD(T)": 2.94}], "agreement": {"margin": 0.05, "all methods": {"on_each_member's_sign": {"agree": 3, "disagree": 0}, "on_each_pair's_order": {"agree": 3, "disagree": 0}}, "PBE0-D3(BJ) against ωB97M-V": {"on_each_member's_sign": {"agree": 3, "disagree": 0}, "on_each_pair's_order": {"agree": 3, "disagree": 0}, "mean_difference": -0.02, "mean_absolute_difference_as_percent_of_the_mean_size": 1.3, "mean_absolute_difference_in_changes_between_members_as_percent_of_their_mean_size": 10.2}, "r²SCAN-D4 against ωB97M-V": {"on_each_member's_sign": {"agree": 3, "disagree": 0}, "on_each_pair's_order": {"agree": 3, "disagree": 0}, "mean_difference": -0.17, "mean_absolute_difference_as_percent_of_the_mean_size": 4.9, "mean_absolute_difference_in_changes_between_members_as_percent_of_their_mean_size": 8.7}, "B2GP-PLYP-D3(BJ) against ωB97M-V": {"on_each_member's_sign": {"agree": 3, "disagree": 0}, "on_each_pair's_order": {"agree": 3, "disagree": 0}, "mean_difference": 0.02, "mean_absolute_difference_as_percent_of_the_mean_size": 1.7, "mean_absolute_difference_in_changes_between_members_as_percent_of_their_mean_size": 11.0}, "CCSD(T) against ωB97M-V": {"on_each_member's_sign": {"agree": 3, "disagree": 0}, "on_each_pair's_order": {"agree": 3, "disagree": 0}, "mean_difference": 0.0267, "mean_absolute_difference_as_percent_of_the_mean_size": 1.9, "mean_absolute_difference_in_changes_between_members_as_percent_of_their_mean_size": 11.8}}}, {"quantity": "the threshold at 0 K of dissociative ionisation, in eV", "methods_and_checks": ["A threshold is the least energy that an electron has to bring for the parts at rest, with no barrier or resonance calculated, and a negative one means that the step gives out energy. Single points in PySCF, in a triple-zeta basis with diffuse functions (quadruple zeta for CCSD(T)), on ωB97X-D3(BJ) structures, with a shared spin–orbit shift and, unless the value is vertical, zero-point energy. A member may never have been made. Each ion has the lowest form that any start reached. Other isomers weren't searched for, and may lie lower. The check that follows covers only the members that are marked as within it. On 16 measured thresholds of dissociative ionisation (of halomethanes, three hydrides and three carbonyls), ωB97M-V is off by a mean of 0.25 eV (2.1%), which passes the limit of 3% that was set beforehand, as do its trends."], "members": [{"member": "e⁻ + SiMe(OH)3 → Si(OH)3⁺ + CH3 + 2 e⁻", "ωB97M-V": 10.81, "PBE0-D3(BJ)": 10.8, "r²SCAN-D4": 10.65, "B2GP-PLYP-D3(BJ)": 10.73, "CCSD(T)": 10.85}, {"member": "e⁻ + GeMe(OH)3 → Ge(OH)3⁺ + CH3 + 2 e⁻", "ωB97M-V": 11.16, "PBE0-D3(BJ)": 11.09, "r²SCAN-D4": 10.96, "B2GP-PLYP-D3(BJ)": 11.1, "CCSD(T)": 11.18}, {"member": "e⁻ + SnMe(OH)3 → Sn(OH)3⁺ + CH3 + 2 e⁻", "ωB97M-V": 11.01, "PBE0-D3(BJ)": 10.89, "r²SCAN-D4": 10.75, "B2GP-PLYP-D3(BJ)": 10.93, "CCSD(T)": 11.02}], "agreement": {"margin": 0.05, "all methods": {"on_each_member's_sign": {"agree": 3, "disagree": 0}, "on_each_pair's_order": {"agree": 3, "disagree": 0}}, "PBE0-D3(BJ) against ωB97M-V": {"on_each_member's_sign": {"agree": 3, "disagree": 0}, "on_each_pair's_order": {"agree": 3, "disagree": 0}, "mean_difference": -0.0667, "mean_absolute_difference_as_percent_of_the_mean_size": 0.6, "mean_absolute_difference_in_changes_between_members_as_percent_of_their_mean_size": 31.4}, "r²SCAN-D4 against ωB97M-V": {"on_each_member's_sign": {"agree": 3, "disagree": 0}, "on_each_pair's_order": {"agree": 3, "disagree": 0}, "mean_difference": -0.207, "mean_absolute_difference_as_percent_of_the_mean_size": 1.9, "mean_absolute_difference_in_changes_between_members_as_percent_of_their_mean_size": 28.6}, "B2GP-PLYP-D3(BJ) against ωB97M-V": {"on_each_member's_sign": {"agree": 3, "disagree": 0}, "on_each_pair's_order": {"agree": 3, "disagree": 0}, "mean_difference": -0.0733, "mean_absolute_difference_as_percent_of_the_mean_size": 0.7, "mean_absolute_difference_in_changes_between_members_as_percent_of_their_mean_size": 5.7}, "CCSD(T) against ωB97M-V": {"on_each_member's_sign": {"agree": 3, "disagree": 0}, "on_each_pair's_order": {"agree": 3, "disagree": 0}, "mean_difference": 0.0233, "mean_absolute_difference_as_percent_of_the_mean_size": 0.2, "mean_absolute_difference_in_changes_between_members_as_percent_of_their_mean_size": 8.6}}}, {"quantity": "the threshold at 0 K of dissociative attachment, with the electron on what remains, in eV", "methods_and_checks": ["A threshold is the least energy that an electron has to bring for the parts at rest, with no barrier or resonance calculated, and a negative one means that the step gives out energy. Single points in PySCF, in a triple-zeta basis with diffuse functions (quadruple zeta for CCSD(T)), on ωB97X-D3(BJ) structures, with a shared spin–orbit shift and, unless the value is vertical, zero-point energy. A member may never have been made. Each ion has the lowest form that any start reached. Other isomers weren't searched for, and may lie lower. Thresholds of attachment aren't checked against measurements."], "members": [{"member": "e⁻ + SiMe(OH)3 → Si(OH)3⁻ + CH3", "ωB97M-V": 2.78, "PBE0-D3(BJ)": 2.79, "r²SCAN-D4": 2.7, "B2GP-PLYP-D3(BJ)": 2.81, "CCSD(T)": 2.79}, {"member": "e⁻ + GeMe(OH)3 → Ge(OH)3⁻ + CH3", "ωB97M-V": 0.93, "PBE0-D3(BJ)": 1.01, "r²SCAN-D4": 0.82, "B2GP-PLYP-D3(BJ)": 0.99, "CCSD(T)": 1.04}, {"member": "e⁻ + SnMe(OH)3 → Sn(OH)3⁻ + CH3", "ωB97M-V": -0.06, "PBE0-D3(BJ)": -0.04, "r²SCAN-D4": -0.24, "B2GP-PLYP-D3(BJ)": -0.14, "CCSD(T)": -0.06}], "agreement": {"margin": 0.05, "all methods": {"on_each_member's_sign": {"agree": 2, "disagree": 0, "too_close_to_tell": 1}, "on_each_pair's_order": {"agree": 3, "disagree": 0}}, "PBE0-D3(BJ) against ωB97M-V": {"on_each_member's_sign": {"agree": 2, "disagree": 0, "too_close_to_tell": 1}, "on_each_pair's_order": {"agree": 3, "disagree": 0}, "mean_difference": 0.0367, "mean_absolute_difference_as_percent_of_the_mean_size": 2.9, "mean_absolute_difference_in_changes_between_members_as_percent_of_their_mean_size": 2.5}, "r²SCAN-D4 against ωB97M-V": {"on_each_member's_sign": {"agree": 3, "disagree": 0}, "on_each_pair's_order": {"agree": 3, "disagree": 0}, "mean_difference": -0.123, "mean_absolute_difference_as_percent_of_the_mean_size": 9.8, "mean_absolute_difference_in_changes_between_members_as_percent_of_their_mean_size": 3.5}, "B2GP-PLYP-D3(BJ) against ωB97M-V": {"on_each_member's_sign": {"agree": 3, "disagree": 0}, "on_each_pair's_order": {"agree": 3, "disagree": 0}, "mean_difference": 0.00333, "mean_absolute_difference_as_percent_of_the_mean_size": 4.5, "mean_absolute_difference_in_changes_between_members_as_percent_of_their_mean_size": 4.9}, "CCSD(T) against ωB97M-V": {"on_each_member's_sign": {"agree": 3, "disagree": 0}, "on_each_pair's_order": {"agree": 3, "disagree": 0}, "mean_difference": 0.04, "mean_absolute_difference_as_percent_of_the_mean_size": 3.2, "mean_absolute_difference_in_changes_between_members_as_percent_of_their_mean_size": 3.9}}}]}